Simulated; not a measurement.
{"formula": "HfTaSn", "space_group": "I4/mmm", "property": "orbital make-up of the electronic states", "method": {"name": "r²SCAN, with Löwdin's projections of the states", "program": "our DFT code", "known_error": "In our tests on 61 crystals, our DFT code and VASP agreed within 0.05 eV on a centre and 1 point on a share nine times in ten, but another choice of orbitals often changes a share by 10 to 60% of itself, and typically moves a centre by 0.1 eV, or by 0.3 for an early metal's d and 0.7 for a metal's p."}, "notes": ["Our DFT code projects the states on free atoms' orbitals, made orthogonal by Löwdin's method, and our own script averages over energy, so counts and shares are approximate.", "A shell's centre is the mean energy of the middle 80% of its filled states, over all its element's atoms, and its marks are the means around their 10% and 90% points. Its count includes its share of the bonds, so a formally empty shell has one too.", "Energies are from the Fermi level, and states are counted down to −17 eV. A shell may have gaps between its marks, so its centre is a mean and needn't be a level. Weight in a distant band can pull a mark far out, and the centre too.", "Densities of states are of both spins, and are converged to about 5%, except beside narrow peaks and in dips. Those at the Fermi level are averaged over about 0.1 eV, so beside a steep edge they take in its tail.", "The rest of the states lies in shells that aren't named, such as most elements' outer s, or in no orbital, as between the atoms. Most metals' empty p shells aren't projected on, so their neighbours' counts and shares take in part of that weight.", "These states are calculated without spin–orbit coupling, which would split Hf 5d, Sn 5p and Ta 5d."], "structure": {"cell": {"a": 4.055, "c": 15.171}, "sites": [["Hf", "4e", 0, 0, 0.1679], ["Ta", "4c", 0, 0.5, 0], ["Sn", "4e", 0, 0, 0.3604]], "relaxed_in": "r²SCAN", "starting_structure": "a calculated one from the Alexandria database"}, "values": {"filled_shells": {"Hf 5d": {"electrons_per_atom": 3.1, "centre_eV": -1.96, "lower_mark_eV": -5.8, "upper_mark_eV": -0.4}, "Ta 5d": {"electrons_per_atom": 4.1, "centre_eV": -1.92, "lower_mark_eV": -4.7, "upper_mark_eV": -0.5}, "Sn 5s": {"electrons_per_atom": 1.2, "centre_eV": -8.34, "lower_mark_eV": -9.5, "upper_mark_eV": -5.3}, "Sn 5p": {"electrons_per_atom": 3.0, "centre_eV": -3.15, "lower_mark_eV": -5.3, "upper_mark_eV": -1.4}}, "states_at_the_fermi_level_per_eV_per_atom": 0.43, "mean_states_per_eV_per_atom_in_ranges_from_the_fermi_level": {"−1.5 to 0 eV": 0.82, "−0.3 to 0 eV": 0.56, "0 to 0.3 eV": 0.34, "0 to 1.5 eV": 0.44}, "shares_at_the_fermi_level_percent": {"Hf 5d": 46, "Ta 5d": 40, "Sn 5p": 9, "the rest": 4}, "states_at_the_fermi_level_per_eV_per_atom_of_its_element": {"Hf 5d": 0.59, "Ta 5d": 0.51, "Sn 5s": 0.004, "Sn 5p": 0.12}}, "ground_state": {"method": "r²SCAN", "program": "our DFT code", "energy_above_hull_meV_per_atom": 11, "magnetic_order": "none"}, "notes_on_the_results": {"notes": ["Within 1.5 eV of the Fermi level the density of states, per eV and atom and averaged over about 0.1 eV, is highest (1.06) at −0.60 eV. It stays above half of that from −1.43 to −0.12 eV. Within 1.5 eV of the Fermi level it is lowest (0.26) at +0.35 eV."]}, "run_times": {"this_property": ["Our DFT code, r²SCAN single point with density of states (6 atoms, 9×9×9 k-mesh, 17×17×17 k-mesh for the density of states): 18 s on 16 vCPUs (AMD EPYC)."]}}